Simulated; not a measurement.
{"formula": "Rb3KAu2As2", "space_group": "Pm", "property": "relaxed structure and formation energy", "method": {"name": "r²SCAN+rVV10", "program": "dft"}, "notes": ["A learned potential took the relaxation's first steps, and DFT finished it. No distortion of lower symmetry was looked for, except any that an order of spins or orbitals brings, so the crystal may be unstable against one.", "The values with spin–orbit coupling rest on a further run, with no atom moved. All the others leave it out.", "The hull is built from a list of measured and predicted phases of these elements, in the same method. Most of those were relaxed by a learned potential and then loosely by DFT, which in a few left the potential's cell as it was.", "In our tests the cohesive energies of 22 transition metals missed by 0.4 eV per atom on average, and a compound carries its elements' errors in proportion.", "A label such as Rb1 counts that element's sites, in the structure's order.", "The formation energy is relative to bcc Rb, bcc K, fcc Au and grey As.", "Our list of phases has no other structure of this formula, so none was compared.", "The gap in r²SCAN+rVV10 is typically 20 to 30% too narrow, by our tests."], "structure": {"cell": {"a": 6.307, "b": 6.302, "c": 6.504, "beta": 106.22}, "sites": [["Rb", "1a", 0, 0, 0], ["Rb", "1a", 0.3486, 0, 0.6633], ["Rb", "1b", 0.0581, 0.5, 0.3458], ["K", "1b", 0.7106, 0.5, 0.6796], ["Au", "2c", 0.5289, 0.2503, 0.1771], ["As", "1a", 0.7772, 0, 0.4328], ["As", "1b", 0.2882, 0.5, 0.9138]], "relaxed_in": "r²SCAN+rVV10", "before_relaxation": {"source": "a calculated one from the Open Quantum Materials Database", "space_group": "Pm", "cell": {"a": 6.486, "b": 6.606, "c": 6.526, "beta": 106.82}, "sites": [["Rb", "1a", 0, 0, 0], ["Rb", "1a", 0.3464, 0, 0.6574], ["Rb", "1b", 0.0427, 0.5, 0.3525], ["K", "1b", 0.6953, 0.5, 0.6947], ["Au", "2c", 0.5219, 0.2509, 0.1796], ["As", "1a", 0.7687, 0, 0.4261], ["As", "1b", 0.2802, 0.5, 0.9248]]}}, "values": {"formation_energy_eV_per_atom": -0.586, "energy_above_hull_meV_per_atom": 3, "cohesive_energy_eV_per_atom": 2.73, "band_gap_eV": 1.2, "gap_is_direct": true, "least_direct_gap_eV": 1.2, "density_g_per_cm3": 5.61, "volume_Å3_per_atom": 31.03, "magnetic_order": "none", "formation_energy_with_spin_orbit_eV_per_atom": -0.581, "band_gap_with_spin_orbit_eV": 1.11, "least_direct_gap_with_spin_orbit_eV": 1.11, "dimensions_of_bonding": 3, "is_polar": true, "nearest_neighbours_Å": {"Au–As": 2.5, "K–As": 3.42, "Rb–As": 3.44, "Rb–K": 3.49}, "neighbours": {"Rb1": "4 As (1 at 3.48, 1 at 3.56 and 2 at 3.76 Å), 3 Rb (1 at 3.51 and 2 at 3.83 Å) and 4 Au (2 at 3.58 and 2 at 3.82 Å)", "Rb2": "4 As (1 at 3.44, 1 at 3.50 and 2 at 3.62 Å), 3 Rb (1 at 3.51 and 2 at 3.93 Å), 2 Au at 3.58 Å and 2 K at 3.88 Å", "Rb3": "3 K (1 at 3.49, 1 at 4.08 and 1 at 4.27 Å), 4 As (1 at 3.50, 1 at 3.57 and 2 at 3.73 Å), 4 Au (2 at 3.57 and 2 at 3.78 Å) and 4 Rb (2 at 3.83 and 2 at 3.93 Å)", "K": "4 As (1 at 3.42, 1 at 3.53 and 2 at 3.61 Å), 7 Rb at 3.49 to 4.27 Å and 4 Au (2 at 3.52 and 2 at 4.04 Å)", "Au": "2 As at 2.50 Å (178° apart), 2 Au at 3.15 Å, 1 K at 3.52 Å and 5 Rb at 3.57 to 3.82 Å", "As1 and As2": "2 Au at 2.50 Å (78° apart), 6 Rb at 3.44 to 3.76 Å and 2 K at 3.42 to 3.61 Å"}, "lowest_mixture_of_other_formulas": [{"formula": "Rb2AuAs", "space_group": "Cmcm", "share_of_atoms": 0.75, "formation_energy_eV_per_atom": -0.584, "structure_is_by_analogy": true}, {"formula": "K2AuAs", "space_group": "Cmcm", "share_of_atoms": 0.25, "formation_energy_eV_per_atom": -0.603, "structure_is_by_analogy": true}], "energy_above_that_mixture_meV_per_atom": 3}, "notes_on_the_results": {"notes": ["The relaxed crystal is itself among the listed phases, one from OQMD.", "No moments survive from a start with parallel spins.", "The band gap is direct, at Γ."], "on_the_method": {"known_error": "On compounds with a large volume per atom in our tests, it missed measured formation enthalpies by 0.06 eV per atom and volumes by 1.7% on average. Its competing phases and elements may have used any of our builds. Put on one zero, their energies agreed within 0.13 meV per atom in nine of ten, but about one magnetic run in fifty ended in another state."}}, "run_times": {"relaxation_and_ground_state": ["The learned potential PET-MAD, first guess at the structure, which DFT may not use (8 atoms): 11 s on 4 vCPUs (Intel Xeon).", "r²SCAN+rVV10 single point, 3 runs (8 atoms): from 13 s (24 k-points) to 35 s (144 k-points) on 4 vCPUs (Intel Xeon), summing to 78 s.", "r²SCAN+rVV10 relaxation (8 atoms, 36 k-points, 5 steps): 30 s on 4 vCPUs (Intel Xeon).", "r²SCAN+rVV10 single point with band energies (8 atoms, 36 k-points, bands at 111 k-points): 16 s on 16 vCPUs (Intel Xeon).", "r²SCAN+rVV10 single point with band energies (8 atoms, 36 k-points, bands at 5 k-points): 14 s on 4 vCPUs (Intel Xeon).", "r²SCAN+rVV10+SOC single point with band energies (8 atoms, 24 k-points, bands at 11 k-points): 24 s on 16 vCPUs (Intel Xeon).", "Together these used 20 vCPU-minutes."]}}